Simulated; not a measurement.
{"formula": "MgSn2O5", "space_group": "Cmcm", "property": "large polarons", "method": {"name": "r²SCAN, by Fröhlich's model and Feynman's solution of it, from the band masses, the Born charges and the vibrations at Γ", "program": "dft", "known_error": "In our tests on six simple semiconductors and halides, the electrons' coupling lay within 20% of the value that follows from measurements in five (listed by Devreese, arXiv:cond-mat/0004497) and was half of it in CuCl (whose measured phonon we took from memory), and holes, edges of d or f bands and compounds of Pb, Bi or Po weren't tested."}, "notes": ["Spin–orbit coupling is left out. Where an edge is made of the levels of Sn, other than s levels, it can change that carrier's mass severalfold, and the other values change with the mass.", "Masses are in electron masses, at the polar phonons' energy from each band edge, and α is the Fröhlich coupling. The model leaves out short-range forces, which can trap a carrier whatever its α.", "Here k is in the reciprocal vectors of the cell that is given.", "The remaining notes are on the crystal's structure and ground state.", "The gap in r²SCAN is typically 20 to 30% too narrow, by our tests."], "structure": {"cell": {"a": 3.941, "b": 10.319, "c": 10.214}, "sites": [["Mg", "4c", 0, 0.1877, 0.25], ["Sn", "8f", 0, 0.1356, 0.5666], ["O", "4c", 0, 0.7745, 0.25], ["O", "8f", 0, 0.0516, 0.1151], ["O", "8f", 0, 0.3059, 0.0642]], "relaxed_in": "r²SCAN", "starting_structure": "a calculated one from the Materials Project"}, "values": {"electron_frohlich_coupling": 1.37, "electron_polaron_binding_meV": 98, "electron_polaron_mass_m_e": 0.39, "hole_frohlich_coupling": 3.95, "hole_polaron_binding_meV": 300, "hole_polaron_mass_m_e": null, "mean_longitudinal_polar_phonon_meV": 71}, "ground_state": {"method": "r²SCAN", "program": "dft", "energy_above_hull_meV_per_atom": 57, "magnetic_order": "none"}, "notes_on_the_results": {"notes": ["ε∞ is 3.52 and ε₀ is 9.34, and 1/ε∞ − 1/ε₀, as a mean over directions, is 0.177. The longitudinal polar modes that screen most lie between 40 and 94 meV.", "Electrons, at Γ: the conductivity mass is 0.31, and α uses ⟨√m⟩² = 0.30. Summed over the polar modes, α is 1.37, and with a mean phonon of 71 meV the length √(ħ/2mω) is 13.4 Å. The polaron is bound by 98.2 meV, and its mass is 0.39.", "Holes, at a point near k = (0.4, 1, 0): the conductivity mass is 1.9, and α uses ⟨√m⟩² = 2.7. Summed over the polar modes, α is 3.95, and with a mean phonon of 72 meV the length √(ħ/2mω) is 4.5 Å. The polaron is bound by 300 meV, and its mass is 8.3. With the band's anisotropy, the coupling adds to the polaron's mass, to first order, as α = 6.25 would in a round band. By direction and band, the masses run from about 0.65 to 11 or more, so one mass stands for them only roughly. The polaron's mass counts as no value, since at so strong a coupling it rises steeply with any error in α, and the carrier may trap itself.", "Each band within 0.12 eV of an edge is calculated out to 0.4 Å⁻¹ from it, and interpolated smoothly between the calculated directions. The conductivity mass is from the carriers' mean squared speed in those bands, by Boltzmann's weights. Their kT is set to two fifths of the phonons' energy, so that a parabolic band's current would be carried at that energy.", "For the coupling and the range of masses, a band is taken as a parabola in each direction, which understates α and the polaron's mass where it flattens further out. Where it doesn't reach the phonons' energy, the parabola is fitted where it comes nearest to that, and is rough. In the coupling, a split-off band counts by its Boltzmann factor at 300 K, or is left out if it's over 0.04 eV away and flat in some direction. A polaron's mass is the conductivity mass times the factor that Feynman's whole solution gives for the ellipsoid that best fits its band."]}, "run_times": {"this_property": ["r²SCAN DFPT Γ-point phonons, permittivity and Born charges with their ground state (16 atoms, 80 k-points, further k-points of its own for the field's response): 88 s on 4 vCPUs (Intel Xeon 6975P-C).", "r²SCAN single point with band energies, 10 runs (16 atoms, 48 k-points): from 7 s to 30 s (both of those: bands at 10 k-points) on 4 vCPUs, summing to 1.9 min.", "r²SCAN single point with band energies (16 atoms, 48 k-points, bands at 99 k-points): 9 s on 16 vCPUs (AMD EPYC).", "Together these used 16 vCPU-minutes."]}}